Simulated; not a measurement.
{"formula": "MgZrNi2Sb2", "space_group": "I-42d", "property": "effective masses", "method": {"name": "r²SCAN without spin–orbit coupling or phonons, as the bare bands' conductivity masses, averaged over each edge's carriers at 300 K", "program": "The DFT code and BoltzTraP2 26.3.1", "known_error": "We have no test on the edges of a gap that may lie between d levels, whose masses depend strongly on the functional."}, "notes": ["A carrier's mass is the harmonic mean over directions.", "The distance to the next band is the least at one k-point, among the states within 0.1 eV of the edge."], "caution": "The crystal's structure or ground state is in some doubt; see the notes after the results.", "structure": {"cell": {"a": 6.079, "c": 12.156}, "sites": [["Mg", "4a", 0, 0, 0], ["Zr", "4b", 0, 0, 0.5], ["Ni", "8d", 0.261, 0.25, 0.125], ["Sb", "8c", 0, 0, 0.2457]], "relaxed_in": "r²SCAN", "starting_structure": "a calculated one from the Open Quantum Materials Database"}, "values": {"electron_mass_mₑ": 0.75, "electron_masses_by_direction_mₑ": {"in the ab plane": 0.52, "along c": 6.7}, "electron_density_of_states_mass_mₑ": 1.8, "effective_density_of_conduction_states_at_300_K_per_cm3": 6e+19, "conduction_bottom_at": "Γ", "distance_to_the_next_conduction_band_eV": 0.0, "hole_mass_mₑ": 0.44, "hole_masses_by_direction_mₑ": {"in the ab plane": 0.45, "along c": 0.42}, "hole_density_of_states_mass_mₑ": 0.4, "effective_density_of_valence_states_at_300_K_per_cm3": 6.4e+18, "valence_top_at": "Γ", "distance_to_the_next_valence_band_eV": 0.13}, "ground_state": {"method": "r²SCAN", "program": "dft", "energy_above_hull_meV_per_atom": 0, "magnetic_order": "none"}, "notes_on_the_results": {"notes": ["The remaining notes are on the crystal's structure and ground state.", "Without spin–orbit coupling, a narrow gap in r²SCAN of a compound of Sb, Te, Hg or Tl can be too wide as well as too narrow."]}, "run_times": {"this_property": ["r²SCAN single point with band energies, 2 runs (12 atoms, 5×5×5 k-mesh): 16 s (bands at 1 k-point) and 25 s (bands at 30 k-points) on 4 vCPUs (AMD EPYC).", "r²SCAN single point with band energies, 5 runs (12 atoms, 5×5×5 k-mesh): from 20 s (bands at 148 k-points) to 32 s (bands at 320 k-points) on 16 vCPUs (AMD EPYC), summing to 2.0 min.", "BoltzTraP2, band interpolation and Boltzmann transport (12 atoms, 7 bands, 629 irreducible k-points): 17 s on 4 vCPUs (AMD EPYC).", "Together these used 37 vCPU-minutes."]}}